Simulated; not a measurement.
{"formula": "Ti4VFe", "space_group": "C2/m", "property": "altermagnetism and spin splitting", "method": {"name": "r²SCAN", "program": "dft", "known_error": "Its classing of a given order agreed with a second analysis for all 137 antiferromagnets in our tests, so it is as sure as the calculated order and structure."}, "notes": ["The remaining notes are on the crystal's structure and ground state.", "r²SCAN puts the magnetic metals Cr, Fe and Co too low in energy beside many of their compounds, so one that has been made can seem unstable, most of all where that element is among its competing phases.", "r²SCAN can give a metal moments that are too large, or that the real one lacks, and can choose the wrong order."], "values": {"is_altermagnet": false, "largest_spin_moment_within_a_sphere_μB": 1.5}, "structure": {"cell": {"a": 9.367, "b": 4.312, "c": 5.673, "beta": 126.95}, "sites": [["Ti", "4i", 0.316, 0, 0.6794], ["Ti", "4i", 0.3435, 0, 0.1954], ["V", "2a", 0, 0, 0], ["Fe", "2c", 0, 0, 0.5]], "relaxed_in": "r²SCAN", "starting_structure": "a guess, made by putting other elements into a known structure and scaling its cell"}, "ground_state": {"method": "r²SCAN", "program": "dft", "energy_above_hull_meV_per_atom": 77, "magnetic_order": "antiferromagnetic"}, "notes_on_the_results": {"notes": ["In the calculated order, spins are opposed in all of the Fe–V pairs at 2.84 Å. The real crystal's pattern can be another.", "It isn't an altermagnet, since a translation takes one spin's atoms to the other's, which makes the two spins' bands the same at every k-point. None of the orders that were searched is one."]}}